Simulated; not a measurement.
{"formula": "CuInTe2", "space_group": "I-42d", "property": "point defect", "of": {"defect": "Te on In's site"}, "method": {"name": "r²SCAN+rVV10 supercell at one k-point, searched from several starting structures in PBEsol, corrected for its size, and set against HSE06's band edges", "program": "VASP 6.6.1, with our DFT code for the band edges and the permittivity, and pydefect 0.10.1 for the correction", "known_error": "This sort of defect wasn't checked systematically, but donors' levels deeper than 0.1 eV were 0.4 eV from measured ones on average, and anion vacancies' 0.6 eV; formation energies were 0.5 eV off for Schottky and Frenkel pairs, nearly all in halides, and a like calculation of neutral oxygen vacancies was 0.8 eV off."}, "notes": ["The remaining notes are on the crystal's structure and ground state.", "The ground state's two gaps alone don't show whether spin–orbit coupling has inverted the bands.", "r²SCAN+rVV10 puts Cu's and Ag's filled d levels too high, so such a compound's gap is typically 0.6 to 1.1 eV too narrow, and can close.", "With spin–orbit coupling a gap in r²SCAN+rVV10 is usually too narrow, unless the bands are inverted, so it needn't be nearer the real one than the gap without."], "caution": "Some of these results are doubtful; see the notes after them.", "values": {"host_band_gap_eV": 1.02, "stable_charges": [1, 0, -1], "transition_levels": [{"charges": "+1/0", "above_valence_band_eV": 0.33, "below_conduction_band_eV": 0.7}, {"charges": "0/-1", "above_valence_band_eV": 0.63, "below_conduction_band_eV": 0.39}], "formation_energy_with_fermi_level_at_valence_band_top_eV": {"+1": 0.94, "0": 1.27, "-1": 1.9, "-2": 3.0, "-3": 4.28}, "formation_energy_with_fermi_level_in_mid_gap_eV": 1.27, "growth_for_these_energies": {"favours_the_defect": "most", "chemical_potentials_from_elements_at_0_K_eV": {"Te": 0.0, "In": -1.19}, "in_equilibrium_with": ["elemental Te", "solid Cu₅Te₄ from our own calculations"]}, "opposite_growth": {"chemical_potentials_from_elements_at_0_K_eV": {"Te": -0.45, "In": -0.42}, "in_equilibrium_with": ["elemental Cu", "solid InTe (structure by analogy)"], "adds_to_formation_energy_eV": 1.22}, "unpaired_electrons": {"+1": 0, "0": 1, "-1": 0}, "capture_of_a_carrier": {"charge_before": -1, "captures": "hole", "zero_phonon_line_eV": 0.63, "relaxation_energy_eV": 0.25, "mean_phonon_energy_meV": 8, "huang_rhys_factor": 30.1, "classical_barrier_to_nonradiative_capture_eV": 0.14, "emission_peak_if_radiative_eV": 0.38, "emission_width_at_300_K_eV": 0.27}}, "structure": {"cell": {"a": 6.197, "c": 12.416}, "sites": [["Cu", "4a", 0, 0, 0], ["In", "4b", 0, 0, 0.5], ["Te", "8d", 0.2157, 0.25, 0.125]], "relaxed_in": "r²SCAN+rVV10", "starting_structure": "a measured one from the Crystallography Open Database"}, "ground_state": {"method": "r²SCAN+rVV10", "program": "our DFT code", "energy_above_hull_meV_per_atom": 0, "magnetic_order": "none"}, "notes_on_the_results": {"notes": ["Charges from +3 to −3 were calculated, in a supercell of 48 atoms whose images lie 11.6 Å apart. There, at one mean-value k-point, away from Γ, VASP relaxed 26 defect structures with PBEsol, and then, with r²SCAN+rVV10, the best at each charge that the defect held. A relaxation stops, often at its first step in the second functional, once it is predicted to gain under 4 meV more in the first or 8 meV in the second, and that gain is counted. One that runs out of steps may have up to 50 meV left. The size correction (after Kumagai and Oba) uses a static permittivity of 12.0 to 12.4 by axis, from our DFT code's perturbation theory with r²SCAN. That functional gives this crystal a direct gap of only 0.48 eV, so the permittivity is a rough one, from a coarse k-mesh that avoids the points of high symmetry.", "Aligned by the mean electrostatic potential, HSE06's valence-band top lies 0.39 eV below r²SCAN+rVV10's, and its conduction-band bottom 0.16 eV above r²SCAN+rVV10's, whose gap is 0.47 eV with the supercell's settings. These values leave out spin–orbit coupling, which narrows the ground state's gap by 0.18 eV. Unless it is said below, a deep level stays put while those edges move, so its depth changes by that edge's shift.", "At a charge of +1, it has 4 Te at 3.00 Å, where In had 4 Te at 2.81 Å. At a charge of 0, with one unpaired electron and 65% of the atoms' spin on two Te, it has 4 Te at 2.94 to 3.41 Å, where In had 4 Te at 2.81 Å, and lies 0.7 Å off the site. At a charge of −1, it has 3 Te at 2.93 to 2.97 Å and 1 In at 3.32 Å, where In had 4 Te at 2.81 Å, and lies 1.0 Å off the site.", "At a charge of −3 it or the atoms near it can rearrange, but the best such structure that was found misses being stable by 0.34 eV where it comes nearest: it has 1 In at 2.87 Å and 2 Te at 2.94 Å, where In had 4 Te at 2.81 Å, and lies 1.6 Å off the site, and one Te atom has moved 1.0 Å away from the defect's site.", "At a charge of −1 the defect can capture a hole from the valence-band top, which frees 0.63 eV. The atoms then move, by 16.5 amu^½ Å in mass-weighted distance, and give 0.25 eV to phonons, so the emission peaks at 0.38 eV. Of that relaxation, 0.03 eV is the correction for the cell's size, mostly for the ions' polarisation beyond it. The motion and its forces are only those within the cell. By the forces that set off that motion, the phonons' mean energy is 8 meV, and so the Huang–Rhys factor is 30. That makes the band 0.11 eV wide at half its height in the cold, and 0.27 eV at 300 K. The two states' parabolas cross 0.14 eV up, which is the classical barrier to capture without light. Any error in HSE06's gap passes into these energies. Stiff modes rule the phonons' mean energy, so the Huang–Rhys factor is a lower bound. In our tests in GaN, this method's emission peaks were 0.15 to 0.9 eV too low.", "Not every starting structure settled in the search for a distortion that traps an electron at a charge of +1, so a lower state at a charge of 0 may have been missed.", "The level (+1/0) lies inside r²SCAN's own valence band, and would leave the gap if it moved with that edge to HSE06's. Only the nearest neighbours are listed, so longer bonds may be left out."]}, "run_times": {"this_property": ["Our DFT code, r²SCAN single point, 2 runs (8 atoms): 7 s (36 k-points) and 10 s (144 k-points) on 4 vCPUs (AMD EPYC).", "Our DFT code, r²SCAN single point with band energies, 3 runs (8 atoms): from 9 s (75 k-points, bands at 4 k-points) to 18 s (5×5×5 k-mesh, bands at 61 k-points) on 4 vCPUs (AMD EPYC), summing to 38 s.", "Our DFT code, HSE06 single point with band energies (8 atoms, 75 k-points, bands at 1 k-point): 62 s on 16 vCPUs (AMD EPYC).", "Our DFT code, r²SCAN DFPT permittivity and Born charges with their ground state (8 atoms, 32 k-points): 6.4 min on 4 vCPUs (AMD EPYC).", "Our DFT code, r²SCAN DFPT Γ-point phonons with their ground state (8 atoms, 32 k-points): 18 min on 4 vCPUs (AMD EPYC).", "pydefect, finite-size charge corrections, 28 runs: 2 to 3 s each on 4 vCPUs (AMD EPYC), summing to 58 s.", "Its runs, timed or not, include those on the perfect crystal, and any on an element, but not those behind its hull of competing phases."]}}